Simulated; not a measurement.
{"molecule": "Ir(allyl)(CO)2", "what": "How (allyl)dicarbonyliridium ionises, takes up an electron and breaks into ions, in the gas", "formula": "C5H5IrO2", "ligands": {"allyl": "allyl", "CO": "carbonyl"}, "about": "Each species is calculated as one molecule in vacuum, in its lowest form found. Molecules are chosen to fill series, and some have never been made.", "series": ["The ions of M(allyl)(CO)2, in the gas", "The ions of Ir(CO)2X, in the gas", "The ions of Ir(allyl)(CO)ₙ, in the gas", "Ions by the loss of allyl from M(allyl)(CO)2, in the gas", "Ions by the loss of X from Ir(CO)2X, in the gas", "Ions by the loss of allyl from Ir(allyl)(CO)ₙ, in the gas", "Ions by the loss of CO from M(allyl)(CO)2, in the gas", "Ions by the loss of CO from Ir(CO)2X, in the gas", "Ions by the loss of CO from Ir(allyl)(CO)ₙ, in the gas"], "method": {"program": "PySCF 2.15.1, with density fitting. Our own code converges most of its orbitals, by direct minimisation, moves the atoms, and does some of its sums in a faster order.", "structures": "Relaxed in ωB97X-D3(BJ) and def2-TZVP (def2-SVP on C and H past 12 atoms), with core potentials beyond Kr, and with diffuse s and p functions for an anion. Differences of its forces gave the harmonic vibrations. Hirshfeld's charges and spins rest on spherical, spin-restricted Hartree–Fock atoms in their ground configurations, with fractional fillings.", "search": "A neutral's shapes, conformers and spins were searched with the learned potential OrbMol-v2, and then with DFT. Each ion was relaxed in its likely spins, first in def2-SVP, from the neutral's structure, from forms that the potential proposed and, with up to 8 atoms, from stretched and bent ones. It's the lowest form that any start reached, even if its bonds changed. Other isomers weren't searched for, and may lie lower.", "energies": "Differences of single points on those structures, with all electrons and scalar relativity (X2C), in x2c-TZVPPall with diffuse s, p and d functions (on H, x2c-TZVPall with a diffuse s). Each electronic state is the lowest found in ωB97X-D3(BJ), and the other methods start from it. Open shells are unrestricted, and so is a singlet where that was found to lower it. The main method is ωB97M-V, whose VV10 term is added after convergence, and B2GP-PLYP is a double hybrid. Each species has the spin that is lowest in ωB97M-V, unless all three other functionals put another lower. PBE0, and r²SCAN more so, tend to spread a hole or an extra electron too widely, which makes such ions too stable. An anion counts only if it holds its electron, in ωB97M-V and at its own structure, since the energy of one that doesn't depends on the basis.", "CCSD(T)": "On BHandHLYP's determinant of the same state, in x2c-QZVPPall with diffuse s to f functions (on H, x2c-TZVPPall with diffuse s and p). The empty orbitals are cut to the natural ones with fillings over about 10⁻⁴, and MP2 adds the rest. The valence is correlated, with the outer core of groups 1 to 12 and the filled d shell of groups 13 and 14. It isn't extrapolated to a complete basis.", "shared_terms": "Every method's value includes the same spin–orbit shift, from two-component X2C with Boettger's screening, in a split-valence basis, with 30% exact and 70% non-collinear Slater exchange, whose spin part is scaled where a transition metal's spin would otherwise change. In tests that scaling itself lowered a state by up to 0.14 eV (2% of an ionisation energy), and which states had it isn't recorded. The shift can also miss much of a degenerate level's lowering, which matters most in small radicals of heavy metals. Adiabatic values and thresholds are for 0 K, with the same unscaled zero-point energies. Vertical ones have none. An affinity is positive where the anion lies below the neutral.", "neutrals_whose_search_was_refined_in_PBE0-D3(BJ)_in_dft": ["Ir(allyl)(CO)2", "Ir(CO)2", "allyl", "Ir(allyl)(CO)", "CO"]}, "checks_against_measurements": ["On 24 measured vertical ionisation energies of transition metals' compounds (d⁰ and d¹⁰ halides and oxides, metallocenes and two carbonyls), ωB97M-V is off by a mean of 0.22 eV (2.3%), which passes the limit of 5% that was set beforehand, as do its trends. It had no case like this one, so this counts as unchecked.", "On 23 measured adiabatic ionisation energies of transition metals' compounds (small oxides, carbonyls, Cp compounds and three monofluorides), ωB97M-V is off by a mean of 0.22 eV (2.9%), which passes the limit of 5% that was set beforehand, as do its trends. It had no case like this one, so this counts as unchecked.", "On 36 measured adiabatic electron affinities of transition metals' compounds (mostly oxides and carbonyls, with only two halides), ωB97M-V is off by a mean of 0.20 eV (9.8%), which passes the limit of 12% that was set beforehand, as do its trends. It had no case like this one, so this counts as unchecked.", "On 14 measured vertical detachment energies (two thirds of them of metal halides' closed-shell anions), ωB97M-V is off by a mean of 0.13 eV (2.7%), but that is too few to judge. It gave no value for 1 more. Its mean signed error is -2.0%, and its largest is 0.22 eV. Its differences between related molecules are 17% off, and 5 of the 5 that are clearly not zero have the right sign. The other methods' mean errors are PBE0-D3(BJ) 11.1% on 14, r²SCAN-D4 15.0% on 14, B2GP-PLYP-D3(BJ) 5.4% on 14, CCSD(T) 1.2% on 14.", "On 16 measured thresholds of dissociative ionisation (of halomethanes, three hydrides and three carbonyls), ωB97M-V is off by a mean of 0.25 eV (2.1%), which passes the limit of 3% that was set beforehand, as do its trends. It had no case like this one, so this counts as unchecked.", "Vertical affinities and the other thresholds have no check of their own."], "check_of_the_search": "120 of these molecules, of up to 25 atoms, were drawn at random and calculated again from other starts, with twice the search. Of 63 main-group ones, 59 kept their ionisation energies and adiabatic affinity within 0.05 eV (about 0.5% of an ionisation energy), and in 1 a value changed by over 0.2 eV or only one search found the ion. Of 57 with a transition metal, 54 kept their ionisation energies and adiabatic affinity within 0.05 eV (about 0.5% of an ionisation energy), and in none a value changed by over 0.2 eV or only one search found the ion.", "check_in_a_second_code": "Psi4 1.11 repeated ωB97M-V's single points for 56 small molecules drawn at random, from its own first guess and with no search for the electronic state. Of 99 adiabatic ionisation energies and affinities, 88 agree within 0.02 eV (about 0.2% of an ionisation energy, or 1% of an affinity), and 9 differ by over 0.1 eV. In 8 of those Psi4's total energies are the higher, as they would be if it stopped in a higher state. The median difference is 0.3 meV. ", "doubts": ["Some of these results are doubtful; see the notes after them."], "ionisation": {"vertical_ionisation_energy": {"eV": {"ωB97M-V": 8.02, "PBE0-D3(BJ)": 8.13, "r²SCAN-D4": 8.22, "B2GP-PLYP-D3(BJ)": 8.37, "CCSD(T)": 8.27}, "agreement": "They agree on its sign, and span 0.35 eV (4% of ωB97M-V's).", "of_which_eV": {"spin–orbit": -0.14}}, "adiabatic_ionisation_energy": {"eV": {"ωB97M-V": 7.83, "PBE0-D3(BJ)": 8.04, "r²SCAN-D4": 8.17, "B2GP-PLYP-D3(BJ)": 8.26, "CCSD(T)": 8.13}, "agreement": "They agree on its sign, and span 0.43 eV (5% of ωB97M-V's).", "of_which_eV": {"zero-point": 0.01, "spin–orbit": -0.14}}, "the_ion's_relaxation_from_the_neutral's_structure_in_ωB97M-V_eV": -0.2, "the_orbital_that_is_emptied_in_ωB97M-V": {"percent_on": {"Ir 5d": 80, "Ir 6s": 15}, "rms_radius_Å": 1.3, "without_that_electron_it_is_a": "doublet"}}, "attachment": {"vertical_electron_affinity": {"eV": {"ωB97M-V": 0.27, "PBE0-D3(BJ)": 0.39, "r²SCAN-D4": 0.45, "B2GP-PLYP-D3(BJ)": 0.28, "CCSD(T)": 0.29}, "agreement": "They agree on its sign, and span 0.18 eV (67% of ωB97M-V's).", "of_which_eV": {"spin–orbit": 0.01}}, "adiabatic_electron_affinity": {"eV": {"ωB97M-V": 0.55, "PBE0-D3(BJ)": 0.7, "r²SCAN-D4": 0.8, "B2GP-PLYP-D3(BJ)": 0.61, "CCSD(T)": 0.62}, "agreement": "They agree on its sign, and span 0.25 eV (45% of ωB97M-V's).", "of_which_eV": {"zero-point": 0.07, "spin–orbit": 0.02}}, "anion's_vertical_detachment_energy": {"eV": {"ωB97M-V": 0.83, "PBE0-D3(BJ)": 0.94, "r²SCAN-D4": 0.98, "B2GP-PLYP-D3(BJ)": 0.83, "CCSD(T)": 0.84}, "agreement": "They agree on its sign, and span 0.15 eV (18% of ωB97M-V's).", "of_which_eV": {"spin–orbit": 0.01}}, "the_ion's_relaxation_from_the_neutral's_structure_in_ωB97M-V_eV": -0.21, "the_extra_electron's_orbital_in_the_relaxed_anion_in_ωB97M-V": {"percent_on": {"C 2p": 66, "O 2p": 14, "beyond the free atoms' filled and partly filled shells": 12}, "rms_radius_Å": 2.4, "without_that_electron_it_is_a": "singlet"}}, "breaking": {"a_threshold_is": "The least energy that an electron has to bring, for two parts at rest in their lowest forms. An ion can appear later than that, since no barrier or rate of breaking is calculated, and attachment happens only at the molecule's resonances, which aren't calculated either. A negative threshold means that the step gives out energy. To break a bond into neutrals or an ion pair, an electron usually has to excite the molecule first, which can take several eV more than the energy given. Only the breaks that are listed were calculated, and another, such as one within a ligand or the loss of H2 or HX, may need less.", "breaks": [{"parts": [{"species": "Ir(CO)2", "name": "dicarbonyliridium", "spins": {"Ir(CO)2": "doublet", "Ir(CO)2⁺": "singlet", "Ir(CO)2⁻": "singlet"}, "in_ωB97M-V_eV": {"adiabatic ionisation energy": 8.48, "adiabatic electron affinity": 1.62}}, {"species": "allyl", "name": "allyl radical", "spins": {"allyl": "doublet", "allyl⁺": "singlet", "allyl⁻": "singlet"}, "in_ωB97M-V_eV": {"adiabatic ionisation energy": 8.01, "adiabatic electron affinity": 0.49}}], "thresholds": [{"bond dissociation energy at 0 K": "Ir(allyl)(CO)2 → Ir(CO)2 + allyl", "eV": {"ωB97M-V": 3.35, "PBE0-D3(BJ)": 3.46, "r²SCAN-D4": 3.41, "B2GP-PLYP-D3(BJ)": 3.66, "CCSD(T)": 3.53}, "agreement": "They agree on its sign, and span 0.31 eV (9% of ωB97M-V's).", "of_which_eV": {"zero-point": -0.16, "spin–orbit": -0.28}}, {"dissociative ionisation": "e⁻ + Ir(allyl)(CO)2 → Ir(CO)2⁺ + allyl + 2 e⁻", "eV": {"ωB97M-V": 11.83, "PBE0-D3(BJ)": 11.91, "r²SCAN-D4": 11.92, "B2GP-PLYP-D3(BJ)": 12.19, "CCSD(T)": 11.97}, "agreement": "They agree on its sign, and span 0.36 eV (3% of ωB97M-V's).", "of_which_eV": {"zero-point": -0.13, "spin–orbit": -0.01}, "dissociation_energy_of_Ir(allyl)(CO)2⁺_into_these_in_ωB97M-V_eV": 4.0}, {"dissociative ionisation": "e⁻ + Ir(allyl)(CO)2 → Ir(CO)2 + allyl⁺ + 2 e⁻", "eV": {"ωB97M-V": 11.36, "PBE0-D3(BJ)": 11.64, "r²SCAN-D4": 11.72, "B2GP-PLYP-D3(BJ)": 11.63, "CCSD(T)": 11.62}, "agreement": "They agree on its sign, and span 0.36 eV (3% of ωB97M-V's).", "of_which_eV": {"zero-point": -0.1, "spin–orbit": -0.28}, "dissociation_energy_of_Ir(allyl)(CO)2⁺_into_these_in_ωB97M-V_eV": 3.53}, {"dissociative attachment": "e⁻ + Ir(allyl)(CO)2 → Ir(CO)2⁻ + allyl", "eV": {"ωB97M-V": 1.73, "PBE0-D3(BJ)": 1.42, "r²SCAN-D4": 1.15, "B2GP-PLYP-D3(BJ)": 1.29, "CCSD(T)": 1.38}, "agreement": "They agree on its sign, and span 0.58 eV (34% of ωB97M-V's).", "of_which_eV": {"zero-point": -0.17, "spin–orbit": 0.01}, "dissociation_energy_of_Ir(allyl)(CO)2⁻_into_these_in_ωB97M-V_eV": 2.28}, {"dissociative attachment": "e⁻ + Ir(allyl)(CO)2 → Ir(CO)2 + allyl⁻", "eV": {"ωB97M-V": 2.87, "PBE0-D3(BJ)": 3.05, "r²SCAN-D4": 3.07, "B2GP-PLYP-D3(BJ)": 3.2, "CCSD(T)": 3.05}, "agreement": "They agree on its sign, and span 0.33 eV (11% of ωB97M-V's).", "of_which_eV": {"zero-point": -0.24, "spin–orbit": -0.28}, "dissociation_energy_of_Ir(allyl)(CO)2⁻_into_these_in_ωB97M-V_eV": 3.42}, {"ion pair": "e⁻ + Ir(allyl)(CO)2 → Ir(CO)2⁻ + allyl⁺ + e⁻", "eV": {"ωB97M-V": 9.74, "PBE0-D3(BJ)": 9.6, "r²SCAN-D4": 9.46, "B2GP-PLYP-D3(BJ)": 9.27, "CCSD(T)": 9.47}, "agreement": "They agree on its sign, and span 0.47 eV (5% of ωB97M-V's).", "of_which_eV": {"zero-point": -0.1, "spin–orbit": 0.01}}]}, {"parts": [{"species": "Ir(allyl)(CO)", "name": "(allyl)(carbonyl)iridium", "spins": {"Ir(allyl)(CO)": "singlet", "Ir(allyl)(CO)⁺": "doublet", "Ir(allyl)(CO)⁻": "doublet"}, "in_ωB97M-V_eV": {"adiabatic ionisation energy": 7.28, "adiabatic electron affinity": 1.15}}, {"species": "CO", "name": "carbon monoxide", "spins": {"CO": "singlet", "CO⁺": "doublet"}, "in_ωB97M-V_eV": {"adiabatic ionisation energy": 14.21}, "notes": ["No form of CO⁻ was found that holds its electron and lies less than 1 eV above CO, in ωB97X-D3(BJ) and without zero-point energy."]}], "thresholds": [{"bond dissociation energy at 0 K": "Ir(allyl)(CO)2 → Ir(allyl)(CO) + CO", "eV": {"ωB97M-V": 2.44, "PBE0-D3(BJ)": 2.68, "r²SCAN-D4": 2.79, "B2GP-PLYP-D3(BJ)": 2.62, "CCSD(T)": 2.43}, "agreement": "They agree on its sign, and span 0.36 eV (15% of ωB97M-V's).", "of_which_eV": {"zero-point": -0.1, "spin–orbit": -0.01}}, {"dissociative ionisation": "e⁻ + Ir(allyl)(CO)2 → Ir(allyl)(CO)⁺ + CO + 2 e⁻", "eV": {"ωB97M-V": 9.72, "PBE0-D3(BJ)": 10.13, "r²SCAN-D4": 10.34, "B2GP-PLYP-D3(BJ)": 10.27, "CCSD(T)": 10.0}, "agreement": "They agree on its sign, and span 0.62 eV (6% of ωB97M-V's).", "of_which_eV": {"zero-point": -0.08, "spin–orbit": -0.19}, "dissociation_energy_of_Ir(allyl)(CO)2⁺_into_these_in_ωB97M-V_eV": 1.89}, {"dissociative ionisation": "e⁻ + Ir(allyl)(CO)2 → Ir(allyl)(CO) + CO⁺ + 2 e⁻", "eV": {"ωB97M-V": 16.65, "PBE0-D3(BJ)": 16.66, "r²SCAN-D4": 16.63, "B2GP-PLYP-D3(BJ)": 16.64, "CCSD(T)": 16.42}, "agreement": "They agree on its sign, and span 0.24 eV (1% of ωB97M-V's).", "of_which_eV": {"zero-point": -0.09, "spin–orbit": -0.01}, "dissociation_energy_of_Ir(allyl)(CO)2⁺_into_these_in_ωB97M-V_eV": 8.82}, {"dissociative attachment": "e⁻ + Ir(allyl)(CO)2 → Ir(allyl)(CO)⁻ + CO", "eV": {"ωB97M-V": 1.29, "PBE0-D3(BJ)": 1.46, "r²SCAN-D4": 1.45, "B2GP-PLYP-D3(BJ)": 1.36, "CCSD(T)": 1.18}, "agreement": "They agree on its sign, and span 0.28 eV (22% of ωB97M-V's).", "of_which_eV": {"zero-point": -0.15, "spin–orbit": -0.02}, "dissociation_energy_of_Ir(allyl)(CO)2⁻_into_these_in_ωB97M-V_eV": 1.84}, {"ion pair": "e⁻ + Ir(allyl)(CO)2 → Ir(allyl)(CO)⁻ + CO⁺ + e⁻", "eV": {"ωB97M-V": 15.51, "PBE0-D3(BJ)": 15.44, "r²SCAN-D4": 15.28, "B2GP-PLYP-D3(BJ)": 15.39, "CCSD(T)": 15.17}, "agreement": "They agree on its sign, and span 0.34 eV (2% of ωB97M-V's).", "of_which_eV": {"zero-point": -0.15, "spin–orbit": -0.02}}]}], "notes": ["In ωB97M-V the lowest dissociative ionisation here is e⁻ + Ir(allyl)(CO)2 → Ir(allyl)(CO)⁺ + CO + 2 e⁻, at 9.72 eV. It's the lowest in the other methods too.", "In ωB97M-V the lowest dissociative attachment here is e⁻ + Ir(allyl)(CO)2 → Ir(allyl)(CO)⁻ + CO, at 1.29 eV. Another is lower in PBE0-D3(BJ), r²SCAN-D4 and B2GP-PLYP-D3(BJ)."]}, "structures": [{"species": "Ir(allyl)(CO)2", "spin": "singlet", "in_ωB97X-D3(BJ)": {"parts": [{"part": "Ir", "count": 1, "Hirshfeld_charge_e": 0.0}, {"part": "allyl", "count": 1, "distances_Å": {"Ir–C": [2.187, 2.192, 2.192]}, "Hirshfeld_charge_e": 0.02}, {"part": "CO", "count": 2, "distances_Å": {"Ir–C": 1.883}, "Hirshfeld_charge_e": -0.01}], "angles_degrees": {"C–Ir–C": [96], "C–Ir–allyl": [132]}, "zero_point_energy_eV": 2.406, "atoms_Å": "Ir 0.000 0.000 0.000; C 1.259 -0.861 1.574; C 2.036 -0.691 0.401; C 1.601 -1.247 -0.829; H 1.537 -0.307 2.474; H 0.746 -1.816 1.749; H 2.794 0.101 0.381; H 1.114 -2.231 -0.835; H 2.137 -0.984 -1.744; C -1.220 0.901 1.116; O -1.945 1.444 1.817; C -0.831 0.458 -1.627; O -1.313 0.725 -2.630"}}, {"species": "Ir(allyl)(CO)2⁺", "spin": "doublet", "⟨S²⟩_in_ωB97M-V": 0.75, "starts_relaxed": {"by the learned potential": 26, "by DFT": 3}, "in_ωB97X-D3(BJ)": {"parts": [{"part": "Ir", "count": 1, "Hirshfeld_charge_e": 0.35, "Hirshfeld_spin": 0.97}, {"part": "allyl", "count": 1, "distances_Å": {"Ir–C": [2.182, 2.182, 2.192]}, "Hirshfeld_charge_e": 0.29, "Hirshfeld_spin": 0.02}, {"part": "CO", "count": 2, "distances_Å": {"Ir–C": 1.972}, "Hirshfeld_charge_e": 0.18, "Hirshfeld_spin": 0.01}], "angles_degrees": {"C–Ir–C": [98], "C–Ir–allyl": [131]}, "zero_point_energy_eV": 2.417, "atoms_Å": "Ir 0.000 0.000 0.000; C 1.199 -0.936 1.565; C 2.003 -0.792 0.407; C 1.537 -1.309 -0.829; H 1.477 -0.403 2.479; H 0.647 -1.875 1.722; H 2.795 -0.030 0.400; H 1.009 -2.273 -0.842; H 2.075 -1.061 -1.749; C -1.298 0.864 1.207; O -2.030 1.329 1.926; C -0.883 0.413 -1.714; O -1.371 0.613 -2.710"}}, {"species": "Ir(allyl)(CO)2⁻", "spin": "doublet", "⟨S²⟩_in_ωB97M-V": 0.77, "starts_relaxed": {"by the learned potential": 22, "by DFT": 2}, "in_ωB97X-D3(BJ)": {"parts": [{"part": "Ir", "count": 1, "Hirshfeld_charge_e": -0.09, "Hirshfeld_spin": 0.14}, {"part": "allyl", "count": 1, "distances_Å": {"Ir–C": [2.116, 2.167, 2.168]}, "Hirshfeld_charge_e": -0.42, "Hirshfeld_spin": 0.34}, {"part": "CO", "count": 2, "distances_Å": {"Ir–C": 1.874}, "Hirshfeld_charge_e": -0.24, "Hirshfeld_spin": 0.26}], "angles_degrees": {"C–Ir–C": [98], "C–Ir–allyl": [130, 131]}, "zero_point_energy_eV": 2.341, "atoms_Å": "Ir 0.000 0.000 0.000; C 1.016 -1.671 -0.932; C 0.693 -1.948 0.451; C 1.319 -1.029 1.378; H 0.498 -2.251 -1.706; H 2.061 -1.435 -1.183; H -0.033 -2.709 0.758; H 2.376 -0.767 1.215; H 1.042 -1.099 2.438; C -0.636 1.289 1.203; O -0.983 2.097 1.972; C -0.970 0.557 -1.505; O -1.534 0.892 -2.472"}}], "notes_on_the_results": {"doubts": ["ωB97M-V is 0.35 eV from CCSD(T) for e⁻ + Ir(allyl)(CO)2 → Ir(CO)2⁻ + allyl, so the main value is unsure.", "The triplet of Ir(CO)2⁺ lies too close to its singlet to be sure of its spin."]}, "run_times": ["ωB97X-D3(BJ) relaxations of a neutral species, with its vibrations, and its single points in four functionals and with spin–orbit coupling, and its ions at that structure, its Hartree–Fock orbitals and its dipole in small fields, in PySCF, 2 runs (11 to 13 atoms): 909 to 1,108 s each on 8 vCPUs (AMD EPYC, Intel Xeon).", "CCSD(T) in a quadruple-zeta basis, in PySCF, 6 runs (13 atoms): 767 to 8,983 s each on 32 vCPUs (AMD EPYC, Intel Xeon).", "search over the ions' shapes, conformers and spins, with the learned potential OrbMol-v2, 4 runs (5 to 13 atoms): 35 to 47 s each on 4 vCPUs (AMD EPYC).", "ωB97X-D3(BJ) relaxations of a cation, with its vibrations, and its single points in four functionals and with spin–orbit coupling, in PySCF, 2 runs (11 to 13 atoms): 946 to 1,079 s each on 8 vCPUs (AMD EPYC).", "ωB97X-D3(BJ) relaxations of an anion, with its vibrations, and its single points in four functionals and with spin–orbit coupling, in PySCF, 2 runs (11 to 13 atoms): 1,092 to 1,110 s each on 8 vCPUs (AMD EPYC).", "ωB97X-D3(BJ) relaxations of a neutral species, with its vibrations, and its single points in four functionals and with spin–orbit coupling, and its ions at that structure, its Hartree–Fock orbitals and its dipole in small fields, in PySCF, 3 runs (2 to 8 atoms): 21 to 746 s each on 4 vCPUs (AMD EPYC).", "CCSD(T) in a quadruple-zeta basis, in PySCF, 12 runs (5 to 11 atoms): 144 to 6,134 s each on 16 vCPUs (AMD EPYC, Intel Xeon).", "ωB97X-D3(BJ) relaxations of a cation, with its vibrations, and its single points in four functionals and with spin–orbit coupling, in PySCF, 3 runs (2 to 8 atoms): 26 to 709 s each on 4 vCPUs (AMD EPYC).", "ωB97X-D3(BJ) relaxations of an anion, with its vibrations, and its single points in four functionals and with spin–orbit coupling, in PySCF, 2 runs (5 to 8 atoms): 205 to 596 s each on 4 vCPUs (AMD EPYC).", "CCSD(T) in a quadruple-zeta basis, in PySCF, 5 runs (2 to 8 atoms): 7 to 119 s each on 4 vCPUs (AMD EPYC).", "ωB97X-D3(BJ) relaxations of an anion, in PySCF (2 atoms): 14 s on 4 vCPUs (AMD EPYC)."]}